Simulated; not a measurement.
{"formula": "NaSr3BiO6", "space_group": "R-3c", "property": "phonon spectrum", "method": {"name": "harmonic phonons by finite displacements in r²SCAN", "program": "The DFT code for the forces and phonopy 4.13 for the interpolation, with our own scripts for the force constants and sums", "known_error": "In our tests of r²SCAN on insulators without moments, the highest optical frequency at Γ, without any longitudinal shift, was typically 1.3% from the measured one (91 crystals) and the entropy at 298 K 1.2% (62), with nine in ten within about 6 and 4%, but one soft polar mode was 30% too low."}, "notes": ["The force constants are from frozen waves at 4 distinct wavevectors, on a superlattice that is at least 13 Å across.", "The LO–TO splitting is from Born charges and ε∞ found by perturbation theory with r²SCAN.", "The sums over the modes are given whether or not the crystal survives to each temperature, and leave out anharmonicity and thermal expansion.", "An instability between the calculated wavevectors could be missed, as could a weak one to a uniform strain.", "The Debye temperature is that of a Debye spectrum with the same mean frequency, and can lie far from the usual one, which rests on the sound waves.", "The dispersion's lines are in the reciprocal axes of the conventional cell, and run from Γ up to the wave that doubles the primitive cell. A point with * is interpolated, which is least sure for the lowest branches, and can make a real mode imaginary. At ζ = 0 the longitudinal modes have their shift for that direction.", "Wavevectors q are in the reciprocal axes of the conventional cell.", "The vibrations are calculated without spin–orbit coupling, which can shift them with such heavy atoms.", "The remaining notes are on the crystal's structure and ground state.", "The gap in r²SCAN is typically 20 to 30% too narrow, by our tests."], "structure": {"cell": {"a": 9.955, "c": 11.739}, "sites": [["Na", "6a", 0, 0, 0.25], ["Sr", "18e", 0.3501, 0, 0.25], ["Bi", "6b", 0, 0, 0], ["O", "36f", 0.0297, 0.1868, 0.397]], "relaxed_in": "r²SCAN", "starting_structure": "a calculated one from the Materials Project"}, "values": {"has_imaginary_modes": false, "highest_frequency_cm-1": 601, "optical_frequencies_at_gamma_cm-1": [94, 94, 96, 107, 108, 109, 109, 114, 114, 119, 136, 136, 141, 141, 142, 149, 149, 155, 161, 173, 173, 177, 186, 186, 186, 186, 197, 197, 202, 206, 206, 210, 246, 246, 270, 272, 272, 286, 288, 292, 292, 310, 330, 330, 330, 348, 348, 355, 355, 370, 372, 487, 494, 494, 497, 497, 522, 523, 523, 543, 543, 593, 597], "frequencies_at_zone_boundary_cm-1": {"q = (1/2, 0, 1/2)": [63, 63, 71, 71, 94, 94, 104, 104, 112, 112, 120, 120, 125, 125, 132, 132, 135, 135, 149, 149, 165, 165, 168, 168, 174, 174, 184, 184, 194, 194, 200, 200, 206, 206, 246, 246, 259, 259, 272, 272, 292, 292, 300, 300, 308, 308, 342, 342, 347, 347, 368, 368, 382, 382, 483, 483, 502, 502, 515, 515, 528, 528, 574, 574, 597, 597], "q = (0, 1/2, 1)": [72, 73, 82, 85, 86, 99, 101, 103, 104, 111, 111, 112, 126, 129, 140, 141, 143, 143, 149, 153, 154, 163, 167, 169, 174, 174, 175, 179, 181, 184, 194, 197, 208, 228, 235, 242, 257, 264, 272, 280, 285, 285, 292, 313, 317, 320, 322, 323, 343, 350, 368, 374, 388, 388, 459, 483, 495, 501, 516, 529, 537, 537, 559, 578, 597, 600], "q = (0, 0, 3/2)": [78, 78, 92, 92, 92, 92, 114, 114, 114, 114, 114, 114, 124, 124, 124, 124, 142, 142, 157, 157, 161, 161, 161, 161, 176, 176, 176, 176, 190, 190, 192, 192, 192, 192, 266, 266, 266, 266, 268, 268, 293, 293, 301, 301, 301, 301, 322, 322, 358, 358, 358, 358, 390, 390, 476, 476, 476, 476, 533, 533, 554, 554, 554, 554, 600, 600]}, "dispersion_cm-1": {"(ζ, 0, 0)": {"ζ = 0": [0, 0, 0, 94, 96, 98, 107, 108, 109, 109, 113, 114, 119, 136, 136, 141, 142, 144, 149, 149, 155, 161, 173, 177, 185, 186, 186, 186, 197, 197, 202, 206, 206, 208, 210, 246, 246, 270, 272, 282, 286, 288, 292, 310, 330, 330, 330, 332, 348, 355, 355, 370, 372, 403, 487, 494, 497, 497, 498, 522, 523, 543, 543, 593, 595, 597], "ζ = 3/4*": [72, 73, 77, 82, 92, 94, 103, 103, 106, 112, 112, 115, 125, 131, 134, 135, 136, 140, 151, 155, 159, 163, 165, 167, 172, 175, 175, 181, 181, 186, 191, 195, 209, 218, 244, 254, 256, 269, 277, 279, 285, 290, 292, 298, 303, 317, 326, 339, 342, 349, 367, 374, 386, 387, 462, 473, 496, 499, 515, 528, 541, 547, 559, 574, 597, 601], "ζ = 3/2": [72, 73, 82, 85, 86, 99, 101, 103, 104, 111, 111, 112, 126, 129, 140, 141, 143, 143, 149, 153, 154, 163, 167, 169, 174, 174, 175, 179, 181, 184, 194, 197, 208, 228, 235, 242, 257, 264, 272, 280, 285, 285, 292, 313, 317, 320, 322, 323, 343, 350, 368, 374, 388, 388, 459, 483, 495, 501, 516, 529, 537, 537, 559, 578, 597, 600]}, "(ζ, ζ, 0)": {"ζ = 0": [0, 0, 0, 94, 96, 98, 107, 108, 109, 109, 113, 114, 119, 136, 136, 141, 142, 144, 149, 149, 155, 161, 173, 177, 185, 186, 186, 186, 197, 197, 202, 206, 206, 208, 210, 246, 246, 270, 272, 282, 286, 288, 292, 310, 330, 330, 330, 332, 348, 355, 355, 370, 372, 403, 487, 494, 497, 497, 498, 522, 523, 543, 543, 593, 595, 597], "ζ = 1/3*": [57, 61, 82, 88, 89, 94, 102, 106, 112, 112, 114, 117, 118, 125, 129, 133, 145, 147, 150, 155, 160, 167, 169, 171, 172, 174, 176, 183, 184, 186, 193, 202, 207, 221, 242, 245, 250, 262, 275, 280, 285, 288, 295, 300, 313, 322, 324, 338, 342, 351, 364, 373, 382, 393, 464, 486, 496, 501, 514, 523, 532, 542, 555, 582, 596, 600], "ζ = 1/2": [72, 73, 82, 85, 86, 99, 101, 103, 104, 111, 111, 112, 126, 129, 140, 141, 143, 143, 149, 153, 154, 163, 167, 169, 174, 174, 175, 179, 181, 184, 194, 197, 208, 228, 235, 242, 257, 264, 272, 280, 285, 285, 292, 313, 317, 320, 322, 323, 343, 350, 368, 374, 388, 388, 459, 483, 495, 501, 516, 529, 537, 537, 559, 578, 597, 600]}, "(0, 0, ζ)": {"ζ = 0": [0, 0, 0, 94, 94, 99, 107, 108, 109, 109, 113, 113, 119, 136, 136, 141, 141, 149, 149, 153, 155, 161, 173, 173, 177, 186, 186, 186, 186, 197, 197, 202, 206, 206, 211, 246, 246, 270, 272, 272, 286, 292, 292, 305, 330, 330, 330, 348, 348, 355, 355, 370, 372, 378, 494, 494, 497, 497, 522, 523, 523, 543, 543, 589, 593, 597], "ζ = 3/4*": [61, 61, 81, 86, 92, 92, 99, 99, 103, 112, 112, 116, 117, 131, 131, 140, 140, 143, 150, 150, 151, 164, 169, 169, 176, 176, 181, 181, 187, 187, 192, 192, 212, 212, 240, 256, 256, 274, 274, 280, 285, 285, 288, 293, 319, 319, 320, 342, 342, 355, 371, 371, 377, 386, 470, 470, 504, 504, 515, 525, 525, 560, 560, 573, 597, 600], "ζ = 3/2": [78, 78, 92, 92, 92, 92, 114, 114, 114, 114, 114, 114, 124, 124, 124, 124, 142, 142, 157, 157, 161, 161, 161, 161, 176, 176, 176, 176, 190, 190, 192, 192, 192, 192, 266, 266, 266, 266, 268, 268, 293, 293, 301, 301, 301, 301, 322, 322, 358, 358, 358, 358, 390, 390, 476, 476, 476, 476, 533, 533, 554, 554, 554, 554, 600, 600]}}, "density_of_states": {"bin_width_cm-1": 40, "percent_of_modes": [0, 4, 14, 14, 16, 4, 8, 9, 6, 6, 0, 2, 6, 5, 5, 1]}, "mean_frequency_cm-1": 264, "mean_frequency_by_element_cm-1": {"Na": 210, "Sr": 138, "Bi": 166, "O": 352}, "debye_temperature_of_the_mean_frequency_K": 506, "widest_gap_cm-1": 56, "branch_groups": [{"branches": 54, "range_cm-1": [0, 403], "kinetic_energy_percent": {"O": 45, "Sr": 33, "Na": 11, "Bi": 11}}, {"branches": 12, "range_cm-1": [459, 601], "kinetic_energy_percent": {"O": 96}}], "zero_point_energy_meV_per_atom": 49.1, "vibrational_free_energy_meV_per_atom": {"50 K": 49, "100 K": 47, "200 K": 34, "298 K": 12, "600 K": -95, "1000 K": -294}, "vibrational_entropy_J_per_K_mol_atoms": {"50 K": 1.9, "100 K": 7.1, "200 K": 17.4, "298 K": 25.3, "600 K": 41.3, "1000 K": 53.7}, "isochoric_heat_capacity_J_per_K_mol_atoms": {"50 K": 4.4, "100 K": 11.1, "200 K": 18.3, "298 K": 21.3, "600 K": 23.9, "1000 K": 24.6}, "isochoric_specific_heat_at_298_K_J_per_g_K": 0.396, "mean_on_site_force_constant_N_per_m": {"Na": 66, "Sr": 113, "Bi": 510, "O": 136}, "rms_displacement_along_one_axis_at_298_K_Å": {"Na": 0.107, "Sr": 0.082, "Bi": 0.06, "O": 0.095}, "rms_displacement_along_one_axis_at_0_K_Å": {"Na": 0.063, "Sr": 0.04, "Bi": 0.026, "O": 0.061}, "rms_displacement_by_axis_at_298_K_Å": {"Na": {"c": 0.08, "perpendicular to c": 0.118}, "Sr": {"c": 0.08, "perpendicular to c": 0.083}, "Bi": {"c": 0.06, "perpendicular to c": 0.061}, "O": {"c": 0.089, "perpendicular to c": 0.098}}}, "ground_state": {"method": "r²SCAN", "program": "dft", "energy_above_hull_meV_per_atom": 0, "magnetic_order": "none"}, "notes_on_the_results": {"notes": ["The optical frequencies at Γ are without the shift of the longitudinal modes, which takes none above the highest.", "The zone's boundary is listed only where a wave doubles the cell. The softest mode there has 47% of its kinetic energy on Sr, 33% on Bi and 16% on O, and moves the atoms mostly perpendicular to c."]}, "run_times": {"this_property": ["r²SCAN single point (22 atoms, 4×4×4 k-mesh): 16 s on 4 vCPUs (AMD EPYC).", "r²SCAN single point, 56 runs: from 12 s (22 atoms, 4×4×4 k-mesh) to 35 s (44 atoms, 32 k-points) on 16 vCPUs (AMD EPYC), summing to 23 min.", "r²SCAN DFPT permittivity and Born charges with their ground state (22 atoms, 54 k-points, further k-points of its own for the field's response): 17 s on 16 vCPUs (AMD EPYC).", "phonopy, phonon spectrum and thermal properties from given force constants (22 atoms): 4 s on 4 vCPUs (AMD EPYC).", "phonopy, phonon density of states from given force constants (22 atoms): 2 s on 4 vCPUs (AMD EPYC).", "phonopy, phonon dispersion from given force constants (22 atoms): 2 s on 4 vCPUs (AMD EPYC).", "Together these used 6.4 vCPU-hours."]}}